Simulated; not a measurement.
{"formula": "Y(NO3)3", "space_group": "P2_1/c", "property": "one free layer's structure and bands, and the energy to peel it off the crystal", "method": {"name": "r²SCAN+rVV10, with HSE06 for the gap that is marked so", "program": "dft", "known_error": "In our tests its exfoliation energies lay within the wide scatter of measurements for three crystals and 35% under the one measurement for a fourth, the gaps of 11 monolayers were on average a fifth narrower than tunnelling spectra give on a substrate (which itself narrows them), and the ionisation energies of three dichalcogenides were within 0.15 eV of the usual values on a substrate, so that with the narrow gaps their affinities came out 0.4 to 0.6 eV too large, while wide-gap BN's ionisation energy was 1.5 eV too small. Those tests were all without HSE06."}, "notes": ["The layer's values leave out spin–orbit coupling.", "The shortest contact between the crystal's layers is O–O.", "The layer was relaxed with about 14 Å of vacuum between its images, keeping its symmetry, and wasn't tested for distortions or unstable vibrations. Its cell is converged to about 0.3% by its stress, with any steps made between relaxations in fixed cells.", "The space group and the ground state are the bulk crystal's, as are the sizes of the errors in the later notes, though their warnings about the method hold for the layer too.", "The remaining notes are on the crystal's structure and ground state.", "The gap in r²SCAN+rVV10 is typically 20 to 30% too narrow, by our tests."], "caution": "Some of these results are doubtful; see the notes after them.", "structure": {"free_layer": {"layer_group_in_its_standard_setting": "p2_1/b11", "cell": {"a": 6.106, "b": 9.6, "gamma": 90.0}, "columns": ["element", "x", "y", "height_Å"], "atoms": [["Y", 0.1841, 0.8053, -2.576], ["Y", 0.3159, 0.3053, -2.576], ["Y", 0.6841, 0.6947, 2.576], ["Y", 0.8159, 0.1947, 2.576], ["N", 0.2053, 0.0576, -4.154], ["N", 0.2947, 0.5576, -4.154], ["N", 0.7343, 0.8281, -3.12], ["N", 0.7657, 0.3281, -3.12], ["N", 0.1067, 0.3288, -0.074], ["N", 0.3933, 0.8288, -0.074], ["N", 0.6067, 0.1712, 0.074], ["N", 0.8933, 0.6712, 0.074], ["N", 0.2343, 0.6719, 3.12], ["N", 0.2657, 0.1719, 3.12], ["N", 0.7053, 0.4424, 4.154], ["N", 0.7947, 0.9424, 4.154], ["O", 0.2422, 0.1635, -4.792], ["O", 0.2578, 0.6635, -4.792], ["O", 0.1475, 0.9443, -4.633], ["O", 0.3525, 0.4443, -4.633], ["O", 0.6552, 0.232, -3.629], ["O", 0.8448, 0.732, -3.629], ["O", 0.537, 0.8411, -3.391], ["O", 0.963, 0.3412, -3.391], ["O", 0.2293, 0.062, -2.865], ["O", 0.2707, 0.562, -2.865], ["O", 0.6715, 0.4126, -2.351], ["O", 0.8285, 0.9126, -2.351], ["O", 0.5302, 0.1645, -1.069], ["O", 0.9698, 0.6645, -1.069], ["O", 0.064, 0.2283, -0.844], ["O", 0.436, 0.7283, -0.844], ["O", 0.2314, 0.4222, -0.505], ["O", 0.2686, 0.9222, -0.505], ["O", 0.7314, 0.0778, 0.505], ["O", 0.7686, 0.5778, 0.505], ["O", 0.564, 0.2717, 0.844], ["O", 0.936, 0.7717, 0.844], ["O", 0.0302, 0.3355, 1.069], ["O", 0.4698, 0.8355, 1.069], ["O", 0.1716, 0.0874, 2.351], ["O", 0.3284, 0.5874, 2.351], ["O", 0.7293, 0.438, 2.865], ["O", 0.7707, 0.938, 2.865], ["O", 0.037, 0.6588, 3.391], ["O", 0.463, 0.1588, 3.391], ["O", 0.1552, 0.268, 3.629], ["O", 0.3448, 0.768, 3.629], ["O", 0.6475, 0.5557, 4.633], ["O", 0.8526, 0.0557, 4.633], ["O", 0.7422, 0.3365, 4.792], ["O", 0.7578, 0.8365, 4.792]], "relaxed_in": "r²SCAN+rVV10"}, "bulk_crystal": {"cell": {"a": 10.876, "b": 6.098, "c": 9.567, "beta": 93.06}, "sites": [["Y", "4e", 0.2375, 0.178, 0.2105], ["N", "4e", 0.0075, 0.1123, 0.6715], ["N", "4e", 0.2894, 0.7288, 0.195], ["N", "4e", 0.3847, 0.2149, 0.9691], ["O", "4e", 0.0474, 0.2375, 0.5804], ["O", "4e", 0.0779, 0.07, 0.777], ["O", "4e", 0.0975, 0.5349, 0.8425], ["O", "4e", 0.2219, 0.6795, 0.6015], ["O", "4e", 0.2658, 0.2307, 0.9556], ["O", "4e", 0.3147, 0.5309, 0.1876], ["O", "4e", 0.3323, 0.6575, 0.7947], ["O", "4e", 0.4285, 0.1543, 0.085], ["O", "4e", 0.4445, 0.2385, 0.3687]], "relaxed_in": "r²SCAN+rVV10", "starting_structure": "a calculated one from the Materials Project"}}, "values": {"exfoliation_energy_meV_per_Å2": 15.2, "exfoliation_energy_meV_per_atom": 17, "layer_band_gap_eV": 3.92, "layer_gap_is_direct": true, "layer_valence_top_at": "Γ", "layer_conduction_bottom_at": "Γ", "layer_band_gap_hse06_eV": 5.38, "layer_ionisation_energy_eV": 8.62, "layer_electron_affinity_eV": 4.69, "layer_magnetic_order": "none", "layer_thickness_between_outermost_nuclei_Å": 9.58, "layer_strain_when_freed_percent": {"least": 0.1, "greatest": 0.3}, "layer_spacing_in_the_crystal_Å": 10.86, "shortest_contact_between_layers_Å": 2.91}, "ground_state": {"method": "r²SCAN+rVV10", "program": "dft", "energy_above_hull_meV_per_atom": 0, "magnetic_order": "none"}, "notes_on_the_results": {"notes": ["Where the edges lie is less sure than the gap, since other valleys may come close.", "In HSE06, by the DFT code, at the same positions and without spin–orbit coupling, the layer's gap is 5.38 eV, direct or nearly so. The nitrate ion also absorbs light near 4.1 eV, by an excitation within the ion, which a band gap leaves out (in water at 303 nm: Holliman et al., 2017, Sci. Rep. 7, 11105). The crystal's gap in HSE06 is 5.36 eV."]}, "run_times": {"this_property": ["r²SCAN+rVV10 single point, 12 runs (52 atoms): from 15 s to 21 s (both of those: 36 k-points) on 16 vCPUs (AMD EPYC), summing to 3.4 min.", "r²SCAN+rVV10 relaxation in a fixed cell, 5 runs (52 atoms, 12 k-points, cell with vacuum): from 26 s (5 steps) to 36 s (9 steps) on 16 vCPUs (AMD EPYC), summing to 2.6 min.", "r²SCAN+rVV10 single point with band energies, 2 runs (52 atoms, 12 k-points, cell with vacuum): 22 s (bands at 20 k-points) and 44 s (bands at 34 k-points) on 16 vCPUs (AMD EPYC).", "HSE06 single point with band energies (52 atoms, 6 k-points, bands at 1 k-point, cell with vacuum): 44 s on 32 vCPUs (AMD EPYC).", "HSE06 single point (52 atoms, 12 k-points): 34 s on 16 vCPUs (AMD EPYC).", "Together these used 2.4 vCPU-hours."]}}